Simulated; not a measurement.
{"formula": "BaZn2GaSn", "space_group": "I4mm", "property": "Bader charges", "method": {"name": "r²SCAN, with Bader's analysis of the density", "program": "our DFT code", "known_error": "In our tests on over 100 crystals, our DFT code's and VASP's mean charges of an element differed by 0.01 e in the median, and by about 0.3 e at most, in perchlorates, where our DFT code's match a calculation with all the electrons."}, "notes": ["A Bader charge is not an oxidation state: in a salt it's usually smaller, and in an alloy it also counts how the atoms share the space.", "Our own script averages the atoms' charges, and gives any maximum of the density on a bond between two like atoms of a non-metal or metalloid to those atoms.", "Electrons between the atoms, as in an electride, count as an atom's unless the density has a maximum there.", "The values leave out spin–orbit coupling."], "values": {"mean_charges_e": {"Ba": 1.22, "Zn": -0.09, "Ga": -0.4, "Sn": -0.64}, "mean_basin_volumes_Å3": {"Ba": 26.9, "Zn": 19.4, "Ga": 22.6, "Sn": 30.8}}, "structure": {"cell": {"a": 4.603, "c": 11.23}, "sites": [["Ba", "2a", 0, 0, 0], ["Zn", "4b", 0, 0.5, 0.2341], ["Ga", "2a", 0, 0, 0.6216], ["Sn", "2a", 0, 0, 0.3714]], "relaxed_in": "r²SCAN", "starting_structure": "a calculated one from the Open Quantum Materials Database"}, "ground_state": {"method": "r²SCAN", "program": "our DFT code", "energy_above_hull_meV_per_atom": 26, "magnetic_order": "none"}, "run_times": {"this_property": ["Our DFT code, r²SCAN single point with Bader charges (5 atoms, 864 k-points): 27 s on 4 vCPUs (AMD EPYC)."]}}